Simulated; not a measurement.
{"formula": "CoSnSb", "space_group": "Pmn2_1", "property": "Mössbauer parameters", "of": {"nucleus": "119Sn"}, "method": {"name": "r²SCAN", "program": "dft", "known_error": "In our tests its isomer shifts missed 27 measured ones by 0.12 mm/s on average, and its splittings were typically a quarter off, and too large for tin(II)."}, "notes": ["The parameters are for atoms at rest. Velocities are for the γ ray of 23.87 keV. The splitting has the sign of eQVzz, for the excited level's tabulated quadrupole moment Q of −132 mb (Stone, IAEA, INDC(NDS)-0833, 2021).", "The hyperfine field rests on the calculated magnetic order, leaves out its orbital and dipolar parts, and isn't given as a value. At Sb in Pd₂MnSb it was 15% too large (Phys. Rev. C 13, OSTI 7362589).", "The isomer shift is against CaSnO₃ or SnO₂, from the density at the nucleus by a straight line that is fitted to the measured shifts of 27 sites. How well it ranks similar crystals hasn't been tested.", "Spin–orbit coupling is left out, which can move the gradients at and beside Sn and Sb. In our tests it moved some heavy elements' by next to nothing, and Bi's in Bi₂Se₃ by over half.", "The gradients are those of the magnetic state, whose order, uneven filling of the orbitals or slight distortion can give a site a gradient or an asymmetry that the structure's symmetry forbids.", "A range runs over a site's atoms, which the magnetic state makes differ.", "The remaining notes are on the crystal's structure and ground state.", "r²SCAN puts the magnetic metals Cr, Fe and Co too low in energy beside many of their compounds, so one that has been made can seem unstable, most of all where that element is among its competing phases. r²SCAN puts grey tin, the reference for Sn, about 0.1 eV per atom too far below white tin, the metal (against the real difference in Mehl et al., arXiv:2010.07168). So a metal's formation energy can be about 0.1 eV too high for each Sn atom, as our fit to measured intermetallics also finds, with a wide scatter. That changes its energy above the hull only where elemental Sn is a competing phase.", "r²SCAN can give a metal moments that are too large, or that the real one lacks, and can choose the wrong order."], "structure": {"cell": {"a": 3.181, "b": 5.94, "c": 6.396}, "sites": [["Co", "2a", 0, 0.2374, 0], ["Sn", "2a", 0, 0.4516, 0.3553], ["Sb", "2a", 0, 0.0572, 0.6381]], "relaxed_in": "r²SCAN", "starting_structure": "a calculated one from the Alexandria database"}, "values": {"sites": {"Sn": {"isomer_shift_mm_per_s": 2.19, "quadrupole_splitting_mm_per_s": 1.72, "Vzz_1e21_V_per_m2": -20.6, "asymmetry": {"from": 0.18, "to": 0.21}, "Vzz_axis": "at 24° to its shortest bond (to Co)", "contact_hyperfine_field_T": null}}}, "ground_state": {"method": "r²SCAN", "program": "dft", "energy_above_hull_meV_per_atom": 100, "magnetic_order": "antiferromagnetic"}, "notes_on_the_results": {"notes": ["At Sn the calculation gives a contact hyperfine field of size 1.5 to 8.0 T.", "By Löwdin's projections, Sn's valence shell holds 1.56 s and 2.61 p electrons, of which the p orbital along the axis of Vzz holds 1.03 electrons, and the two across it 0.79 each on average. These counts move charge from anions to cations, so they compare only between sites with like neighbours, and to about 0.03 electron. In our tests such counts followed large changes of a gradient, but not always those of about 10%. In a few test crystals an s electron was worth about +3.6 mm/s of shift, and a p electron −0.4."]}, "run_times": {"this_property": ["r²SCAN single point with electric field gradients, 2 runs (12 atoms, spin-polarised): 2.1 min (360 k-points) and 3.4 min (768 k-points) on 16 vCPUs (Intel Xeon).", "r²SCAN single point (12 atoms, 360 k-points, spin-polarised): 1.9 min on 16 vCPUs (Intel Xeon).", "Together these used 2.0 vCPU-hours."]}}